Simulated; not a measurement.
{"formula": "Hg6Si2O7", "space_group": "C2/m", "property": "point defect", "of": {"defect": "O vacancy", "site": ["O", "4i", 0.1944, 0, 0.8805]}, "method": {"name": "DD-RSH-CAM supercell at one k-point, with the atoms held where r²SCAN left them after a search in PBEsol, and corrected for its size", "program": "VASP 6.6.1, with our DFT code for the band gap and the permittivities, and pydefect 0.10.1 for the correction", "known_error": "Seven anion vacancies' levels were 0.2 eV from measured ones on average."}, "notes": ["Charges from +2 to −2 were calculated, in a supercell of 60 atoms whose images lie 9.8 Å apart. There, at one mean-value k-point, away from Γ, VASP relaxed twelve defect structures with PBEsol, and then, with r²SCAN, the best at each charge that the defect held. A relaxation stops, often at its first step in the second functional, once it is predicted to gain under 4 meV more in the first or 8 meV in the second, and that gain is counted. One that runs out of steps may have up to 50 meV left. The size correction (after Kumagai and Oba) uses a static permittivity of 10.2 to 12.5 by axis. Of three sites it is on the one that is lowest at a charge of 0, by 0.04 and 1.92 eV in PBEsol. Its other charges were started only there, and on another site its levels may differ.", "VASP then ran DD-RSH-CAM on four of the defect's structures and on the perfect cell, with the atoms held. Those are the states that were stable in r²SCAN or might become so, and the hybrid hasn't tested any other charge. The valence-band top is the perfect cell's highest level, moved by r²SCAN's step from its k-point to the true top, and the gap of 2.8 eV is DD-RSH-CAM's by our DFT code. These values leave out spin–orbit coupling, which hardly changes the ground state's gap. DD-RSH-CAM's share of exact exchange falls from 100% at short range to 19% at long range, which is the inverse of the crystal's electronic permittivity, and is half way between at 0.4 Å.", "Only the nearest neighbours are listed, so longer bonds may be left out.", "In our tests on nine oxides of Zn, Cd or main-group metals, DD-RSH-CAM's gap was always wider than the measured one, by 0.7 eV on average. So this gap may be too wide, and levels may lie nearer one edge or both than is given.", "The remaining notes are on the crystal's structure and ground state.", "The gap in r²SCAN is typically 20 to 30% too narrow, by our tests."], "caution": "Some of these results are doubtful; see the notes after them.", "values": {"host_band_gap_eV": 2.79, "stable_charges": null, "transition_levels": [{"charges": "+2/0", "above_valence_band_eV": null, "below_conduction_band_eV": null}, {"charges": "0/-2", "above_valence_band_eV": null, "below_conduction_band_eV": null}]}, "structure": {"cell": {"a": 11.818, "b": 7.634, "c": 6.1, "beta": 111.57}, "sites": [["Hg", "4i", 0.3853, 0, 0.9528], ["Hg", "8j", 0.116, 0.26, 0.5831], ["Si", "4i", 0.1474, 0, 0.1031], ["O", "2a", 0, 0, 0], ["O", "4i", 0.1944, 0, 0.8805], ["O", "8j", 0.1937, 0.1766, 0.262]], "relaxed_in": "r²SCAN", "starting_structure": "a measured one from the Crystallography Open Database"}, "ground_state": {"method": "r²SCAN", "program": "our DFT code", "energy_above_hull_meV_per_atom": 0, "magnetic_order": "none"}, "notes_on_the_results": {"notes": ["As the Fermi level rises through the gap, the defect's charge seems to go from +2 to 0, then −2. (+2/0) isn't settled, and came out 1.29 eV above the valence-band top and 1.50 eV below the conduction-band bottom. It takes more than one electron at once (negative U), and there the charge +1 lies 0.41 eV higher. (0/−2) isn't settled: at a charge of −1, its hole might trap itself in so polar a crystal, and no distortion that would trap it was calculated. Whatever that state's energy, the charges 0 and −2 cross 2.57 eV above the valence-band top and 0.22 eV below the conduction-band bottom. The charge of 0 may not be stable at all, since the state at a charge of −1 may lie lower.", "Counting from the valence-band top, the study from r²SCAN's energies, in HSE06's gap of 2.4 eV, has (+2/0) at 0.79 eV; (0/−2) unsettled at 2.17 eV. That puts (+2/0) 1.57 eV below HSE06's conduction-band bottom.", "At a charge of 0, its nearest Si (at first 1.65 Å away) moves about 0.1 Å outwards. At a charge of −2, its nearest Si (at first 1.65 Å away) moves about 0.05 Å inwards. At a charge of +2, one Hg atom nearby moves 1.1 Å away from the site, and then has 1 O at 2.17 Å and 1 Hg at 2.53 Å, while one other Hg atom moves 0.7 Å.", "At a charge of −2, DD-RSH-CAM leaves a force of 0.9 eV/Å, net of any in the perfect cell, on an atom, so that state might gain up to some tenths of an eV by relaxing."]}, "run_times": {"this_property": ["Our DFT code, r²SCAN DFPT permittivity and Born charges with their ground state (15 atoms, 60 k-points, further k-points of its own for the field's response): 83 s on 4 vCPUs (Intel Xeon).", "Our DFT code, RPA@r²SCAN dielectric matrix at one q-point with its ground state (15 atoms, 2 k-points, 1,068 empty bands, 150 eV screening cutoff): 22 s on 16 vCPUs (AMD EPYC).", "Our DFT code, DD-RSH-CAM single point (15 atoms, 36 k-points): 77 s on 16 vCPUs (Intel Xeon).", "Our DFT code, DD-RSH-CAM's screened stand-in single point with band energies (15 atoms, 36 k-points, bands at 4 k-points): 2.4 min on 16 vCPUs (Intel Xeon).", "Our DFT code, r²SCAN single point, 2 runs (15 atoms): 9 s (36 k-points) and 12 s (150 k-points) on 4 vCPUs.", "Our DFT code, HSE06 single point with band energies (15 atoms, 36 k-points, bands at 4 k-points): 2.0 min on 16 vCPUs (Intel Xeon).", "Our DFT code, r²SCAN single point with band energies (15 atoms, 75 k-points, bands at 4 k-points): 19 s on 4 vCPUs (Intel Xeon).", "Our DFT code, r²SCAN DFPT Γ-point phonons, permittivity and Born charges with their ground state (15 atoms, 60 k-points, further k-points of its own for the field's response): 45 s on 16 vCPUs (AMD EPYC).", "pydefect, finite-size charge corrections, 14 runs: 2 to 4 s each on 4 vCPUs, summing to 33 s.", "Its runs, timed or not, include those on the perfect crystal, and the semilocal search for the defect's structures."]}}